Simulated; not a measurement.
{"formula": "Ba3Pd2Sn7", "space_group": "Cmmm", "property": "Mössbauer parameters", "of": {"nucleus": "119Sn"}, "method": {"name": "r²SCAN", "program": "dft", "known_error": "In our tests its isomer shifts missed 27 measured ones by 0.12 mm/s on average, and its splittings were typically a quarter off, and too large for tin(II)."}, "notes": ["The parameters are for atoms at rest. Velocities are for the γ ray of 23.87 keV. The splitting has the sign of eQVzz, for the excited level's tabulated quadrupole moment Q of −132 mb (Stone, IAEA, INDC(NDS)-0833, 2021). A site's number counts its element's sites in the structure's order.", "The isomer shift is against CaSnO₃ or SnO₂, from the density at the nucleus by a straight line that is fitted to the measured shifts of 27 sites. How well it ranks similar crystals hasn't been tested.", "Spin–orbit coupling is left out, which can move the gradients at and beside Sn. In our tests it moved some heavy elements' by next to nothing, and Bi's in Bi₂Se₃ by over half."], "values": {"sites": {"Sn1": {"isomer_shift_mm_per_s": 2.67, "quadrupole_splitting_mm_per_s": -1.01, "Vzz_1e21_V_per_m2": 12.1, "asymmetry": 0.18, "Vzz_axis": "along b"}, "Sn2": {"isomer_shift_mm_per_s": 2.07, "quadrupole_splitting_mm_per_s": -1.01, "Vzz_1e21_V_per_m2": 11.7, "asymmetry": 0.49, "Vzz_axis": "along a"}, "Sn3": {"isomer_shift_mm_per_s": 2.32, "quadrupole_splitting_mm_per_s": -1.67, "Vzz_1e21_V_per_m2": 20.0, "asymmetry": 0.18, "Vzz_axis": "along c"}, "Sn4": {"isomer_shift_mm_per_s": 2.3, "quadrupole_splitting_mm_per_s": -1.35, "Vzz_1e21_V_per_m2": 15.9, "asymmetry": 0.43, "Vzz_axis": "along a"}}, "mean_isomer_shift_mm_per_s": 2.29}, "structure": {"cell": {"a": 4.803, "b": 29.353, "c": 4.923}, "sites": [["Ba", "2a", 0, 0, 0], ["Ba", "4j", 0, 0.3184, 0.5], ["Pd", "4i", 0, 0.1287, 0], ["Sn", "2c", 0.5, 0, 0.5], ["Sn", "4i", 0, 0.2208, 0], ["Sn", "4i", 0, 0.4137, 0], ["Sn", "4j", 0, 0.0859, 0.5]], "relaxed_in": "r²SCAN", "starting_structure": "a guess, made by putting other elements into a known structure and scaling its cell"}, "ground_state": {"method": "r²SCAN", "program": "dft", "energy_above_hull_meV_per_atom": 88, "magnetic_order": "none"}, "notes_on_the_results": {"notes": ["By Löwdin's projections, Sn1's valence shell holds 1.53 s and 2.33 p electrons, of which the p orbital along the axis of Vzz holds 0.70 electrons, and the two across it 0.81 each on average; Sn3's valence shell holds 1.48 s and 2.54 p electrons, of which the p orbital along the axis of Vzz holds 0.72 electrons, and the two across it 0.91 each on average; Sn4's valence shell holds 1.48 s and 2.54 p electrons, of which the p orbital along the axis of Vzz holds 0.75 electrons, and the two across it 0.90 each on average. These counts move charge from anions to cations, so they compare only between sites with like neighbours, and to about 0.03 electron. In our tests an imbalance of under 0.2 electron followed the gradient poorly. In a few test crystals an s electron was worth about +3.6 mm/s of shift, and a p electron −0.4."]}, "run_times": {"this_property": ["r²SCAN single point with electric field gradients (12 atoms, 640 k-points): 22 s on 16 vCPUs (AMD EPYC).", "r²SCAN single point with electric field gradients (12 atoms, 240 k-points): 43 s on 4 vCPUs (AMD EPYC).", "r²SCAN single point (12 atoms, 240 k-points): 69 s on 4 vCPUs (AMD EPYC).", "Together these used 13 vCPU-minutes."]}}